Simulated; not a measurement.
{"formula": "Ca3Ag2In9", "space_group": "Immm", "property": "Bader charges", "method": {"name": "r²SCAN, with Bader's analysis of the density", "program": "our DFT code", "known_error": "In our tests on over 100 crystals, our DFT code's and VASP's mean charges of an element differed by 0.01 e in the median, and by about 0.3 e at most, in perchlorates, where our DFT code's match a calculation with all the electrons."}, "notes": ["Sites are numbered by element in the order of the structure's list, and are given only where an element's atoms differ by 0.05 e or more.", "A Bader charge is not an oxidation state: in a salt it's usually smaller, and in an alloy it also counts how the atoms share the space.", "Our own script averages the atoms' charges, and gives any maximum of the density on a bond between two like atoms of a non-metal or metalloid to those atoms.", "Electrons between the atoms, as in an electride, count as an atom's unless the density has a maximum there."], "values": {"mean_charges_e": {"Ca": 1.38, "Ag": -0.46, "In": -0.36}, "charges_of_unlike_sites_e": {"In1": -0.13, "In2": -0.29, "In3": -0.48}, "mean_basin_volumes_Å3": {"Ca": 15.7, "Ag": 23.6, "In": 28.3}}, "structure": {"cell": {"a": 4.733, "b": 10.721, "c": 13.761}, "sites": [["Ca", "2a", 0, 0, 0], ["Ca", "4i", 0, 0, 0.3001], ["Ag", "4h", 0, 0.1736, 0.5], ["In", "2d", 0.5, 0, 0.5], ["In", "8l", 0, 0.287, 0.1426], ["In", "8l", 0, 0.3676, 0.3516]], "relaxed_in": "r²SCAN", "starting_structure": "a calculated one from the Alexandria database"}, "ground_state": {"method": "r²SCAN", "program": "our DFT code", "energy_above_hull_meV_per_atom": 18, "magnetic_order": "none"}, "run_times": {"this_property": ["Our DFT code, r²SCAN single point with Bader charges (14 atoms, 288 k-points): 18 s on 16 vCPUs (AMD EPYC)."]}}